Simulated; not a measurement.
{"formula": "V4MoFe", "space_group": "P4/mmm", "property": "optical response and colour of a metal", "method": {"name": "r²SCAN", "program": "dft", "known_error": "In our tests on 21 metals, its reflectance near 633 nm missed the measured one by 4 percentage points in the median, but by 19 to 28 in copper, TiN and AuAl₂, and in an earlier test by 38 in VN."}, "notes": ["The spectrum is that of independent particles, without local fields or spin–orbit coupling. The free electrons' damping isn't calculated, but taken as 0.1 eV. The transitions between bands are smeared by 0.1 eV, and their lifetimes, which would smooth peaks and dips, are left out.", "A reflectance is a flat surface's at normal incidence, and the colour is that of its mirror reflection in daylight. They and ε are means over polarisations. The film is free-standing and has that mean ε, and the sunlight is AM1.5G. The sphere is far smaller than the wavelength, and a value for a range is a mean over photon energy. The dip is the lowest clear local minimum from 390 to 750 nm, and its place is only rough.", "These are the figures of the magnetic order that is given, and can change much with that order. The plasma energy and colour can be far off if the moments are false.", "The lowest plasmon is taken as the first energy at which ε₁ rises through zero with an ε₂ under 2, or under 5 if that zero is sharp. The strongest peak of energy loss can lie far higher. Over 8 eV ε₁ often grazes zero, so the plasmon can be many eV wide, and another zero could have counted. Its energy hasn't been tested against measurement.", "The remaining notes are on the crystal's structure and ground state.", "r²SCAN can give a metal moments that are too large, or that the real one lacks, and can choose the wrong order."], "values": {"unscreened_plasma_energy_of_free_electrons_eV": 4.59, "least_unscreened_plasma_energy_over_polarisations_eV": 2.89, "polarisation_of_plasmon_and_onset": "across c", "lowest_plasmon_eV": 12.14, "interband_onset_eV": null, "reflectance_percent": {"450 nm": 56, "550 nm": 60, "633 nm": 61, "650 nm": 61}, "permittivity_at_633_nm": {"ε1": -1.9, "ε2": 30}, "dip_in_reflectance": {"wavelength_nm": 430, "reflectance_percent": 55}, "interband_ε2": {"0.5 eV": 104, "0.75 eV": 66, "1 eV": 58, "1.25 eV": 45, "1.5 eV": 38, "2 eV": 29, "3 eV": 23, "5 eV": 10}, "plasmonic_quality_−ε1/ε2_at_633_nm": 0.06, "colour_CIELAB": {"L*": 82, "a*": 0, "b*": 3, "C*": 3}, "sunlight_absorbed_by_an_opaque_piece_percent": 35, "daylight_through_a_10_nm_film_percent": 15, "width_of_hyperbolic_range_eV": 0.0, "absorption_of_a_small_sphere_in_water_um2_per_um3": {"400 to 700 nm": 10, "700 to 1350 nm": 3.5}, "mean_interband_ε2_from_800_to_2500_nm": 59}, "structure": {"cell": {"a": 2.993, "c": 8.944}, "sites": [["V", "2g", 0, 0, 0.3401], ["V", "2h", 0.5, 0.5, 0.1717], ["Mo", "1a", 0, 0, 0], ["Fe", "1d", 0.5, 0.5, 0.5]], "relaxed_in": "r²SCAN", "starting_structure": "a calculated one from the Alexandria database"}, "ground_state": {"method": "r²SCAN", "program": "dft", "energy_above_hull_meV_per_atom": 0, "magnetic_order": "antiferromagnetic"}, "notes_on_the_results": {"notes": ["The free electrons' plasma energy is 4.59 eV (5.2 across c and 2.9 along c). The plasmon is given for light polarised across c, where the crystal conducts best. That polarisation's ε₁ first rises through zero at 2.94 eV, but with an ε₂ of 22 that is too damped to count as a plasmon. The lowest zero that is sharp, or has little loss, is the plasmon at 12.14 eV.", "For light polarised across c, the ε₂ of the transitions between bands is already over 1 at 0.3 eV, the lowest energy that is looked at, so no onset is given. A clear window, in which it stays under 1 just above the plasmon, is looked for only where the plasmon lies under 5 eV.", "At 633 nm, depending on the polarisation, it reflects 62% across c and 59% along c, a contrast of 2 points by the unrounded values.", "The absorption of a small sphere of it in water has no strong, clear peak between 0.5 and 5 eV, but rises to 36 μm² per μm³ by 5 eV. The sphere's plasmon needs ε₁ near −3.5 and a small ε₂.", "From 2.25 eV to 2.93 eV, ε₁ is negative for one polarisation and positive for another, and that is the widest of several such stretches. But to count as hyperbolic it has to be larger in size than ε₂ in both, and no such range is 0.05 eV wide. Within that stretch it comes nearest at 2.59 eV, where ε is −2.0 + 23i across c and 2.1 + 24i along c."]}, "run_times": {"this_property": ["r²SCAN single point with independent-particle optics (12 atoms, 576 k-points, 288-point k-mesh for the optics, 196 bands, k·p interpolation between the k-points, spin-polarised): 1.8 min on 16 vCPUs (AMD EPYC)."]}}